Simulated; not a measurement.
{"formula": "Ti8IrSn2", "space_group": "Immm", "property": "Bader charges", "method": {"name": "r²SCAN, with Bader's analysis of the density", "program": "our DFT code", "known_error": "In our tests on over 100 crystals, our DFT code's and VASP's mean charges of an element differed by 0.01 e in the median, and by about 0.3 e at most, in perchlorates, where our DFT code's match a calculation with all the electrons."}, "notes": ["Sites are numbered by element in the order of the structure's list, and are given only where an element's atoms differ by 0.05 e or more.", "A Bader charge is not an oxidation state: in a salt it's usually smaller, and in an alloy it also counts how the atoms share the space.", "Our own script averages the atoms' charges, and gives any maximum of the density on a bond between two like atoms of a non-metal or metalloid to those atoms.", "Electrons between the atoms, as in an electride, count as an atom's unless the density has a maximum there.", "The values leave out spin–orbit coupling.", "The remaining notes are on the crystal's structure and ground state.", "r²SCAN can give a metal moments that are too large, or that the real one lacks, and can choose the wrong order."], "values": {"mean_charges_e": {"Ti": 0.86, "Ir": -3.06, "Sn": -1.9}, "charges_of_unlike_sites_e": {"Ti1": 0.87, "Ti2": 0.75, "Ti3": 0.91}, "mean_basin_volumes_Å3": {"Ti": 13.4, "Ir": 29.8, "Sn": 29.7}}, "structure": {"cell": {"a": 4.607, "b": 6.29, "c": 13.539}, "sites": [["Ti", "4g", 0, 0.2598, 0], ["Ti", "4i", 0, 0, 0.1705], ["Ti", "8l", 0, 0.2388, 0.363], ["Ir", "2b", 0, 0.5, 0.5], ["Sn", "4j", 0.5, 0, 0.3139]], "relaxed_in": "r²SCAN", "starting_structure": "a calculated one from the Alexandria database"}, "ground_state": {"method": "r²SCAN", "program": "our DFT code", "energy_above_hull_meV_per_atom": 95, "magnetic_order": "antiferromagnetic"}, "run_times": {"this_property": ["Our DFT code, r²SCAN single point with Bader charges (22 atoms, 240 k-points, spin-polarised): 67 s on 16 vCPUs (AMD EPYC)."]}}